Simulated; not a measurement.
{"formula": "ZnSeO3", "space_group": "Pnma", "property": "point defect", "of": {"defect": "Co on Zn's site"}, "method": {"name": "r²SCAN supercell at one k-point, searched from several starting structures in PBEsol, relaxed in VASP, given its energies by single points in our DFT code, corrected for its size, and set against HSE06's band edges", "program": "VASP 6.6.1 for the supercells' structures, with our DFT code for their energies, our DFT code for the band edges and the permittivity, and pydefect 0.10.1 for the correction", "known_error": "Twenty-nine levels of Ti to Cu, nearly all in tetrahedral semiconductors, were 0.2 eV from measured ones on average, but both in gaps of over 3.5 eV were 0.8 too high; formation energies were 0.5 eV off for Schottky and Frenkel pairs, nearly all in halides, and a like calculation of neutral oxygen vacancies was 0.8 eV off. All those tests but the oxygen vacancies' had VASP's energies for the supercells, and not our DFT code's. The cells weren't relaxed again in our DFT code, which would usually change the energies only slightly. A capture's relaxation and emission peak are more sensitive to that."}, "notes": ["Charges from +3 to −1 were calculated, in a supercell of 80 atoms whose images lie 10.1 Å apart. There, at one mean-value k-point, away from Γ, VASP relaxed 26 defect structures with PBEsol, and then, with r²SCAN, the best at each charge that the defect held. A relaxation stops, often at its first step in the second functional, once it is predicted to gain under 4 meV more in the first or 8 meV in the second, and that gain is counted. One that runs out of steps may have up to 50 meV left. The size correction (after Kumagai and Oba) uses a static permittivity of 10 to 21 by axis.", "The remaining notes are on the crystal's structure and ground state.", "A real form can lie above another if it is made at high pressure or temperature. DFT can also misrank two forms, as r²SCAN puts rutile above anatase, and hcp Co above bcc.", "The gap in r²SCAN is typically 20 to 30% too narrow, by our tests."], "caution": "The crystal's structure or ground state is in some doubt; see the notes after the results.", "values": {"host_band_gap_eV": 5.18, "stable_charges": [2, 1, 0, -1], "transition_levels": [{"charges": "+2/+1", "above_valence_band_eV": 0.42, "below_conduction_band_eV": 4.76}, {"charges": "+1/0", "above_valence_band_eV": 1.13, "below_conduction_band_eV": 4.05}, {"charges": "0/-1", "above_valence_band_eV": 3.82, "below_conduction_band_eV": 1.35}], "formation_energy_with_fermi_level_at_valence_band_top_eV": {"+3": -0.54, "+2": -1.01, "+1": -0.59, "0": 0.53, "-1": 4.36}, "formation_energy_with_fermi_level_in_mid_gap_eV": 0.53, "growth_for_these_energies": {"favours_the_defect": "most", "chemical_potentials_from_elements_at_0_K_eV": {"Co": -1.78, "Zn": -2.16}, "in_equilibrium_with": ["elemental Se", "solid Zn₂Se₃O₈ (structure by analogy)", "solid ZnCo₂O₄ from the Materials Project"]}, "unpaired_electrons": {"+2": 1, "+1": null, "0": 3, "-1": 2}, "capture_of_a_carrier": {"charge_before": -1, "captures": "hole", "zero_phonon_line_eV": 3.82, "relaxation_energy_eV": 0.66, "mean_phonon_energy_meV": 59, "huang_rhys_factor": null, "classical_barrier_to_nonradiative_capture_eV": null, "emission_peak_if_radiative_eV": 3.16, "emission_width_at_300_K_eV": 0.51}}, "structure": {"cell": {"a": 5.929, "b": 7.661, "c": 5.046}, "sites": [["Zn", "4a", 0, 0, 0], ["Se", "4c", 0.0271, 0.25, 0.484], ["O", "4c", 0.0743, 0.25, 0.8203], ["O", "8d", 0.1878, 0.0777, 0.3679]], "relaxed_in": "r²SCAN", "starting_structure": "a calculated one from the Materials Project"}, "ground_state": {"method": "r²SCAN", "program": "our DFT code", "energy_above_hull_meV_per_atom": 44, "magnetic_order": "none"}, "notes_on_the_results": {"notes": ["Aligned by the mean electrostatic potential, HSE06's valence-band top lies 0.59 eV below r²SCAN's, and its conduction-band bottom 0.41 eV above r²SCAN's, whose gap is 4.18 eV with the supercell's settings. Unless it is said below, a deep level stays put while those edges move, so its depth changes by that edge's shift.", "The formation energies and levels are from single points in our DFT code with r²SCAN, at the same k-point, on the structures that VASP relaxed: the perfect cell's and the defect's at charges of +3, +2, +1, 0 and −1. The elements' energies are our DFT code's too, as the chemical potentials are. The structures, the spins, the orbitals that decide which states count and the relaxation that follows a capture are VASP's. So are r²SCAN's own gap and band edges above, and the energy by which the perfect crystal traps a carrier, which therefore compares only roughly with the energies here.", "At a charge of +1, with four unpaired electrons and 78% of the atoms' spin on one Co, it has 6 O at 1.90 to 2.19 Å, where Zn had 6 O at 2.06 to 2.25 Å. At a charge of 0, with three unpaired electrons and 91% of the atoms' spin on one Co, it has 6 O at 2.04 to 2.23 Å, where Zn had 6 O at 2.06 to 2.25 Å. At a charge of +2, with one unpaired electron and 70% of the atoms' spin on one Co, it has 6 O at 1.88 to 1.97 Å, where Zn had 6 O at 2.06 to 2.25 Å. At a charge of −1, with two unpaired electrons and 94% of the atoms' spin on one Co, it has 6 O at 2.10 to 2.33 Å, where Zn had 6 O at 2.06 to 2.25 Å.", "At a charge of −1 the defect can capture a hole from the valence-band top, which frees 3.82 eV. The atoms then move, by 2.2 amu^½ Å in mass-weighted distance, and give 0.66 eV to phonons, so the emission peaks at 3.16 eV. Of that relaxation, 0.35 eV is the correction for the cell's size, mostly for the ions' polarisation beyond it. The motion and its forces are only those within the cell. By the forces that set off that motion, the phonons' mean energy is 59 meV. That makes the band 0.46 eV wide at half its height in the cold, and 0.51 eV at 300 K. The classical barrier to capture and the Huang–Rhys factor are too sensitive to the small forces that were left on the initial structure to be given. Any error in HSE06's gap passes into these energies. Stiff modes rule the phonons' mean energy, so a Huang–Rhys factor made from it would be a lower bound. This isn't the light of a transition within Co's own d or f shells, which wasn't calculated. The hole is taken from its band's edge, though by this method it first traps itself in this crystal, by 0.47 eV, which would lower the zero-phonon line by as much. In our tests in GaN, this method's emission peaks were 0.15 to 0.9 eV too low.", "Where Co has a partly filled d or f shell, its levels are less sure, since r²SCAN misplaces such a shell. The spin isn't settled, since with no unpaired electrons the charge of +1 lies only about 0.08 eV higher than with four.", "O₂ is taken as no richer than at 1000 K and 1 bar, and all else is at 0 K. With the Fermi level less than 0.59 eV above the valence-band top, or less than 0.82 eV below the conduction-band bottom, its energy is below zero, so it would form until it had pushed the Fermi level back.", "At a charge of +3, where it isn't stable, the last carriers may be the band's own, which only so small a cell holds near the defect. The level (+2/+1) lies inside r²SCAN's own valence band, and would leave the gap if it moved with that edge to HSE06's. By this method, the last hole at a charge of +2 is bound hardly more deeply, if at all, than one that traps itself in the perfect crystal, which gains 0.47 eV with its self-interaction avoided. So it may belong or pass to the host, and that charge may not be stable. Only the nearest neighbours are listed, so longer bonds may be left out. HSE06 often makes so wide a gap too narrow, by a few tenths of an eV or, in the widest, by over 2 eV, so levels may lie further from one edge or both than is given, and one just inside the true gap may be missed. The edges' error also passes into the formation energies of charged states, and of those with a shallow or localised carrier.", "The remaining notes are on the crystal's structure and ground state.", "The crystal lies 44 meV per atom above another structure of this formula, a measured one (COD 9017370) in space group Pbca."]}, "run_times": {"this_property": ["Our DFT code, r²SCAN single point (20 atoms, 54 k-points): 9 s on 4 vCPUs (Intel Xeon 6975P-C).", "Our DFT code, HSE06 single point with band energies (20 atoms, 24 k-points, bands at 3 k-points): 77 s on 16 vCPUs (Intel Xeon).", "Our DFT code, r²SCAN single point with band energies (20 atoms, 96 k-points, bands at 4 k-points): 12 s on 4 vCPUs (Intel Xeon).", "Our DFT code, r²SCAN DFPT Γ-point phonons, permittivity and Born charges with their ground state (20 atoms, 54 k-points, further k-points of its own for the field's response): 56 s on 16 vCPUs (AMD EPYC).", "pydefect, finite-size charge corrections, 31 runs: 2 to 3 s each on 4 vCPUs (AMD EPYC), summing to 73 s.", "Our DFT code, r²SCAN single point, 6 runs (80 atoms, 1 k-point): from 21 s to 3.3 min (spin-polarised, charged cell) on 4 vCPUs (Intel Xeon), summing to 9.7 min.", "Its runs, timed or not, include those on the perfect crystal, and any on an element, but not those behind its hull of competing phases."]}}